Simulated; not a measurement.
{"formula": "CrRu3P2", "space_group": "Pmc2_1", "property": "magnetocrystalline anisotropy and orbital moments", "method": {"name": "r²SCAN with spin–orbit coupling, in the projected form, by second variation, summed by tetrahedra, without the spins' canting", "program": "dft", "known_error": "On 20 ferromagnetic metals in our tests, given their measured structures and orders, it had the measured easy direction for 16 and the anisotropy constant within a factor of two for 10, but another order can reverse its sign. r²SCAN has no unique form for spins that can tilt. On 60 random magnets with small cells, in the DFT code but with smearing, older PAW data and coarser k-meshes, the spin–orbit part in its multicollinear form, which we trust less, differed from the projected form's by a median of 21%, and had the other sign for 6."}, "notes": ["These values belong to the calculated collinear order, which may well not be the real one, and another order would have others.", "In the calculated order, spins are opposed in all of the Cr–Cr pairs at 3.26 Å and in none at 3.79 Å. The real crystal's pattern can be another.", "The anisotropy is for 0 K, and includes the dipolar energy. We haven't tested the orbital moments against measurements.", "An element's sites are numbered as they come in the structure.", "The remaining notes are on the crystal's structure and ground state.", "r²SCAN puts the magnetic metals Cr, Fe and Co too low in energy beside many of their compounds, so one that has been made can seem unstable, most of all where that element is among its competing phases.", "r²SCAN can give a metal moments that are too large, or that the real one lacks, and can choose the wrong order."], "structure": {"cell": {"a": 3.787, "b": 6.828, "c": 6.117}, "sites": [["Cr", "2a", 0, 0.0828, 0], ["Ru", "2a", 0, 0.3178, 0.3862], ["Ru", "2b", 0.5, 0.1855, 0.6808], ["Ru", "2b", 0.5, 0.4066, 0.0608], ["P", "2a", 0, 0.373, 0.7596], ["P", "2b", 0.5, 0.1338, 0.2955]], "relaxed_in": "r²SCAN", "starting_structure": "a calculated one from the Alexandria database"}, "values": {"anisotropy_constant_MJ_per_m3": 0.4, "anisotropy_energy_meV_per_magnetic_atom": 0.2, "easy_axis": "a", "hard_axis": "c", "direction_is_clear_of_the_k_point_error": true, "orbital_moments_μB": {"spins along a": {"Cr": 0.018, "Ru1": 0.003, "Ru2": -0.001, "Ru3": 0.026}, "spins along b": {"Cr": 0.007, "Ru1": 0.007, "Ru2": 0.005, "Ru3": 0.04}}}, "ground_state": {"method": "r²SCAN", "program": "dft", "energy_above_hull_meV_per_atom": 23, "magnetic_order": "antiferromagnetic"}, "notes_on_the_results": {"notes": ["Spin–orbit coupling is added to the collinear state by second variation. In r²SCAN the spin moments within atomic spheres are Cr ±2.93, Ru2 ±0.08, Ru3 ±0.31 μB. The magnetic atoms are taken to be those of Cr.", "The easiest direction is a. Spins along b cost 0.198 meV per magnetic atom more, and along c, the hardest, 0.358. The barrier between the first two is K = 0.40 MJ/m³, to within about 0.08 from the k-points and how they are summed.", "In meV per magnetic atom, the energy along b less that along a is made of +0.161 from spin–orbit coupling in second variation with smearing, +0.016 from removing the smearing and +0.021 from the dipolar fields between the atoms (without a sample's shape). Half the change in each element's spin–orbit energy is Cr −0.027, Ru +0.189, P −0.003. That splits what two elements cause together equally between them, and would add up to the first part if second order were exact.", "Orbital moments are means over a site's atoms, projected on orthogonalised (Löwdin) atomic orbitals, in second variation, and positive where parallel to the atom's spin.", "The dipolar part is summed over the spin density of the run without spin–orbit coupling. It leaves out each atom's field on itself, taking an atom to be all the points that lie nearest to it.", "In its projected form, r²SCAN sees the spin density only along the direction that is being tested, so a tilt of the spins away from that direction has no exchange field. Symmetry lets the spins cant when they lie along some of these directions. The projected form leaves out the energy of that canting, which can exceed the whole anisotropy, and reverse its sign.", "The finest k-mesh has 2,048 points. The directions' energies are summed on it by tetrahedra, which have no smearing but converge more slowly with the k-mesh. The density, the spin and orbital moments and the elements' shares have a Gaussian smearing of 0.1 eV. The PAW data and the cutoff, of 528 eV, are the defaults of the DFT code."]}, "run_times": {"this_property": ["r²SCAN single point (12 atoms, 256 k-points, spin-polarised): 32 s on 8 vCPUs (Intel Xeon).", "NumPy and SciPy, dipolar sum over the spin density: 4 s on 8 vCPUs (Intel Xeon).", "r²SCAN single point with force-theorem magnetic anisotropy, continued from the converged state (12 atoms, 256 k-points, 2,048-point k-mesh for the non-self-consistent bands, spin-polarised): 5.2 min on 8 vCPUs (Intel Xeon).", "Together these used 46 vCPU-minutes."]}}